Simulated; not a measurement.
{"formula": "PdSe", "space_group": "P4_2/mbc", "property": "self-trapping of a carrier as a small polaron", "of": {"carrier": "electron"}, "method": {"name": "r²SCAN supercell at one k-point, searched from several distortions in PBEsol, with the carrier's self-interaction avoided by taking its energy from an orbital of the distorted, neutral cell and its forces from a run with a twentieth of it", "program": "VASP 6.6.1, with our DFT code for the permittivities", "known_error": "In 34 cases in oxides and halides, of which only three were free holes, it agreed with measurement on whether a carrier traps itself."}, "notes": ["A starting distortion around a single atom was calculated for Pd, and for no other element.", "Only a few of the crystal's bonds and sites were distorted, so a trap elsewhere isn't ruled out."], "caution": "Some of these results are doubtful; see the notes after them.", "values": {"trapping_energy_eV": 0.0}, "structure": {"cell": {"a": 11.688, "c": 7.057}, "sites": [["Pd", "8g", 0.1128, 0.6128, 0.25], ["Pd", "8h", 0.0448, 0.1303, 0], ["Pd", "8h", 0.2314, 0.3578, 0], ["Se", "8g", 0.4036, 0.9036, 0.25], ["Se", "16i", 0.1103, 0.823, 0.2245]], "relaxed_in": "r²SCAN", "starting_structure": "a measured one from the Crystallography Open Database"}, "ground_state": {"method": "r²SCAN", "program": "our DFT code", "energy_above_hull_meV_per_atom": 0, "magnetic_order": "none"}, "notes_on_the_results": {"notes": ["The supercell has 96 atoms, and its images lie 13.7 Å apart. In that cell, at one mean-value k-point, away from Γ, VASP relaxed four starting distortions with PBEsol, in which none bound the electron, and then the likeliest of them with r²SCAN. In r²SCAN, at that k-point, the undistorted cell's lowest empty orbital is 71% on Pd and 29% on Se, counting only what lies within spheres about the atoms, which would miss much of it if it is s-like.", "No self-trapped electron was found. From the likeliest starting structure it spread too far to count as localised in both functionals, even when the forces that it exerts on the atoms were artificially increased. So the trapping energy is given as 0. A large polaron, wider than the cell, isn't ruled out.", "Another form of this crystal is 1 meV per atom lower, so this one may be unstable to a distortion that this supercell can't hold.", "The remaining notes are on the crystal's structure and ground state.", "In r²SCAN, a gap as narrow as this crystal's is often half the real one, or less."]}, "run_times": {"this_property": ["Our DFT code, r²SCAN single point (48 atoms, 12 k-points): 3.4 min on 4 vCPUs (AMD EPYC 7R43).", "Our DFT code, r²SCAN DFPT permittivity and Born charges with their ground state (48 atoms, 8 k-points): 33 min on 16 vCPUs (AMD EPYC).", "Our DFT code, r²SCAN DFPT Γ-point phonons with their ground state (48 atoms, 8 k-points): 13 min on one H100 GPU."]}}